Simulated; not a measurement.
{"formula": "SrBi2O6", "space_group": "P-31m", "property": "barrier to an ion's migration", "of": {"ion": "Sr", "charge": 2, "mechanism": "vacancy", "path": "the easiest"}, "method": {"name": "HSE06 in a supercell, on paths from nudged elastic bands in the learned potential PET-MAD", "program": "The DFT code, with UPET 0.3.1 and ASE 3.30 for the paths", "known_error": "In our tests on 21 barriers of charged defects in insulators, nearly all of them vacancies, HSE06 missed the measured one by 0.16 eV on average and was too low in 17, where r²SCAN missed by 0.13 eV."}, "notes": ["The barrier is the least energy, above the lowest form of one isolated vacancy, at which the hops that were found join into an endless path. The energy to make the vacancy, its binding to other defects, and zero-point motion are left out.", "The supercell has 54 atoms and repeats every 9.6 Å, with the crystal's lattice held. The vacancy is made by removing Sr²⁺, against a uniform background charge, so no polaron goes with it. The lattice is r²SCAN's, and HSE06's own could give another barrier. The potential has no notion of charge, so its own energies may be those of another charge.", "The potential's own figures and the size corrections come from structures that the learned potential PET-MAD relaxed and DFT didn't. The potential was trained on r²SCAN, and has no notion of charge.", "Each energy has its own size correction, for the strain between the defect and its periodic copies, which the potential finds in a cell of 324 atoms. By a sum over point charges, the charge's interaction with its copies makes the barrier too high by about 2.3 eV divided by the static permittivity, which wasn't calculated.", "HSE06 samples the supercell's whole zone with one special k-point.", "The search follows a limited number of forms and hops, and can miss a lower path.", "Fixed settings of the search for hops, unless a run says otherwise: BFGS relaxes the defect's forms to 0.015 eV/Å or for 150 steps, whichever comes first. Each hop is first relaxed halfway along, in up to 5 of the roomiest ways past the atoms in between. Only hops that may bear on a barrier, and a few more, get a band, by one of those ways. Another way gets one only if its middle lies below that band's top, so a lower way can be missed. A band starts with 5 to 9 images between its ends, and has springs of 1 eV/Å² and the improved tangent. FIRE moves it to 0.3 eV/Å or for 25 steps, and then, with its top image climbing and looser limits for the others, to 0.04 eV/Å or for 80 steps. A band that passes a resting place is split there. A top image that hasn't settled is then moved on its own, by BFGS. A hop is given up if its ends relax to other places, if over 0.12 eV/Å is left on its top image, or if an atom jumps over 2.2 Å between images. In a larger cell BFGS relaxes each form and saddle to 0.01 eV/Å or for 110 steps, with a saddle kept from moving along its unstable mode, or along its band if none is found. It counts as lost there if its fastest atom's distance to one of its 4 nearest neighbours changes by over 0.3 Å. Any band still running 120 minutes into the search is stopped, and so is any relaxation at 180 minutes.", "Fixed settings of the denser bands in PET-MAD: up to 12 hops that still have no saddle, and may decide the easiest path or the barrier that was asked for, get such bands from two starts, and keep the lower. Those have 7 to 35 images between their ends, whatever number the run has set, and springs of 5 eV/Å². FIRE moves them whole for up to 250 steps, and only then do their top images climb, by BFGS. They are given up 220 minutes into the search, and in this potential the search's other two limits on time are 180 minutes longer than usual.", "Fixed settings of DFT's correction of a hop: it takes up to 10 quasi-Newton steps, which start from the potential's force constants and move no atom over 0.2 Å. They end once the next is predicted to change the energy by under 0.02 eV, or 0.06 after the last that is allowed, and that change is added. A saddle whose first forces reach 0.15 eV/Å (rms) is also tested by a step off it, if any step is left. HSE06 takes its own such steps after the semilocal functional's, from that one's geometry and force constants wherever it has settled the cell.", "The values leave out spin–orbit coupling.", "The remaining notes are on the crystal's structure and ground state.", "The gap in r²SCAN is typically 20 to 30% too narrow, by our tests."], "caution": "The crystal's structure or ground state is in some doubt; see the notes after the results.", "structure": {"cell": {"a": 5.571, "c": 5.369}, "sites": [["Sr", "1a", 0, 0, 0], ["Bi", "2d", "1/3", "2/3", 0.5], ["O", "6k", 0.3706, 0, 0.2831]], "relaxed_in": "r²SCAN", "starting_structure": "a measured one from the Crystallography Open Database"}, "values": {"barrier_eV": 2.39, "path_crosses_the_crystal": "in the ab plane", "hops_calculated_in_DFT": [{"between": "two Sr sites", "length_Å": 5.57, "direction": "along a", "saddle_above_the_lowest_form_eV": 2.39}], "neighbours_of_the_moving_ion": {"at_the_limiting_saddle": "4 O at 2.27 to 2.55 Å, 2 more O at 2.86 to 3.06 Å and 2 Bi at 3.24 Å", "nearest_other_atom_there": "O at 3.26 Å", "nearest_O_there_had_they_not_moved": "1.77 to 2.65 Å", "nearest_O_when_it_is_on_its_lattice_site": "6 at 2.56 Å"}, "size_correction_in_the_barrier_eV": -0.14, "by_the_learned_potential_alone": {"barrier_eV": 2.43, "energies_along_the_limiting_hop_without_size_correction_eV": [0.0, 0.29, 1.02, 2.05, 2.57, 2.51, 2.57, 1.96, 0.91, 0.2, 0.0], "limiting_hop_bows_by_Å": 1.1}}, "ground_state": {"method": "r²SCAN", "program": "dft", "energy_above_hull_meV_per_atom": 21, "magnetic_order": "none"}, "notes_on_the_results": {"notes": ["In the potential, and before any correction for the cell's size, the limiting hop has a resting place on the way, 0.06 eV below the saddle.", "For comparison, r²SCAN by the DFT code puts the limiting saddle 2.43 eV above the same form of the vacancy, with the same correction for the cell's size, where HSE06 has 2.39. r²SCAN's forces were already small for the vacancy, which it left as the potential had relaxed it.", "On the vacancy as the potential had relaxed it, HSE06 found forces of 0.30 eV/Å (rms), and took 1 step, which moved atoms by up to 0.04 Å. On the saddle as r²SCAN had relaxed it, HSE06 found forces of 0.35 eV/Å (rms), and took 1 step, which moved atoms by up to 0.07 Å.", "Of 2 candidate hops, the potential has a finished band for each. With no correction for the cell's size, it has the limiting hop's top at 2.57 eV. The lowest hop that this calculation left to the potential is one of 5.37 Å along c, with its top at 3.51 eV.", "HSE06's barrier was sought only for the easiest path. In the semilocal functional, the easiest path takes 2.44 eV, and joining hops into one network in all three directions takes 2.90 eV, by a calculation that rests partly on structures which only the potential relaxed.", "In the supercell the potential has 2.57 eV for the saddle that limits its own easiest path, and on the same structures, with no atom moved, a second potential, PET-OMat, has 2.47 eV.", "The remaining notes are on the crystal's structure and ground state.", "Learned potentials relaxed some other structures of this formula and put them higher, and DFT didn't calculate them, so one may still be lower."]}, "run_times": {"this_property": ["HSE06 single point, 6 runs: from 11 s (9 atoms, 4×4×4 k-mesh) to 44 s (53 atoms, 1 k-point, charged cell) on 16 vCPUs (AMD EPYC), summing to 3.2 min.", "The learned potential PET-MAD, relaxations and nudged elastic bands for a vacancy's hops, then single points of the smaller cell in PET-OMat (53 atoms, at least 2 paths, minima and saddles relaxed again with 323 atoms): 4.4 min on 16 vCPUs (AMD EPYC).", "The learned potential PET-MAD, finite-difference Hessian to precondition DFT's steps, 2 runs (53 atoms): 39 to 43 s each on 4 vCPUs.", "r²SCAN single point, 3 runs (53 atoms, 1 k-point, charged cell): 16 to 18 s each on 4 vCPUs (AMD EPYC), summing to 50 s.", "Together these used 2.2 vCPU-hours."]}}